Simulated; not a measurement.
{"formula": "Mn6RuRh", "space_group": "P4/mmm", "property": "relaxed structure and formation energy", "method": {"name": "r²SCAN", "program": "dft", "known_error": "On magnetic metals in our tests, it missed measured formation enthalpies by 0.08 eV per atom and volumes by 2% on average. Its competing phases and elements may have used any of our builds. Put on one zero, their energies agreed within 0.13 meV per atom in nine of ten, but about one magnetic run in fifty ended in another state."}, "notes": ["A learned potential took the relaxation's first steps, and DFT finished it. No distortion of lower symmetry was looked for, except any that an order of spins or orbitals brings, so the crystal may be unstable against one.", "The hull is built from a list of measured and predicted phases of these elements, in the same method. Most of those were relaxed by a learned potential and then loosely by DFT, which in a few left the potential's cell as it was.", "In our tests the cohesive energies of 22 transition metals missed by 0.4 eV per atom on average, and a compound carries its elements' errors in proportion.", "The states at the Fermi level are averaged over about 0.1 eV.", "A label such as Mn1 counts that element's sites, in the structure's order.", "The formation energy is relative to antiferromagnetic δ-Mn (lower in r²SCAN than its usual form), hcp Ru and fcc Rh.", "Our list of phases has no other structure of this formula, so none was compared.", "r²SCAN can give a metal moments that are too large, or that the real one lacks, and can choose the wrong order.", "r²SCAN's large moments on Mn made several metals' volumes over 5% too large in our tests."], "structure": {"cell": {"a": 5.616, "c": 3.549}, "sites": [["Mn", "2e", 0, 0.5, 0.5], ["Mn", "4j", 0.2499, 0.2499, 0], ["Ru", "1b", 0, 0, 0.5], ["Rh", "1d", 0.5, 0.5, 0.5]], "relaxed_in": "r²SCAN", "before_relaxation": {"source": "a calculated one from the Alexandria database", "space_group": "P4/mmm", "cell": {"a": 5.197, "c": 3.707}, "sites": [["Mn", "2e", 0, 0.5, 0.5], ["Mn", "4j", 0.2491, 0.2491, 0], ["Ru", "1b", 0, 0, 0.5], ["Rh", "1d", 0.5, 0.5, 0.5]]}}, "values": {"formation_energy_eV_per_atom": -0.236, "energy_above_hull_meV_per_atom": 6, "cohesive_energy_eV_per_atom": 4.12, "band_gap_eV": 0.0, "states_at_fermi_level_per_eV_per_atom": 0.44, "unenhanced_sommerfeld_coefficient_mJ_per_K2_per_mol_of_atoms": 1.04, "density_g_per_cm3": 7.92, "volume_Å3_per_atom": 13.99, "magnetic_order": "ferrimagnetic", "kind_of_order_is_decided_in_this_method": true, "net_moment_μB_per_formula_unit": 8.31, "dimensions_of_bonding": 3, "is_polar": false, "nearest_neighbours_Å": {"Mn–Mn": 2.66, "Mn–Rh": 2.66, "Mn–Ru": 2.66}, "neighbours": {"Mn1": "8 Mn at 2.66 Å, 2 Ru at 2.81 Å and 2 Rh at 2.81 Å [cuboctahedron]", "Mn2": "2 Ru at 2.66 Å, 8 Mn (4 at 2.66 and 4 at 2.81 Å) and 2 Rh at 2.66 Å [cuboctahedron]", "Ru": "12 Mn (8 at 2.66 and 4 at 2.81 Å) [cuboctahedron]", "Rh": "12 Mn (8 at 2.66 and 4 at 2.81 Å) [cuboctahedron]"}, "shortest_distances_of_other_pairs_Å": {"Ru–Ru": 3.55, "Rh–Rh": 3.55, "Ru–Rh": 3.97}, "lowest_mixture_of_other_formulas": [{"formula": "Mn3Rh", "space_group": "Pm-3m", "share_of_atoms": 0.5, "formation_energy_eV_per_atom": -0.331, "structure_is_from": "the Materials Project"}, {"formula": "Mn3Ru", "space_group": "P4/mmm", "share_of_atoms": 0.5, "formation_energy_eV_per_atom": -0.151, "structure_is_from": "our own calculations"}], "energy_above_that_mixture_meV_per_atom": 6}, "run_times": {"relaxation_and_ground_state": ["The learned potential PET-OMat, first guess at the structure, which DFT may not use (8 atoms): 8 s on 4 vCPUs (AMD EPYC).", "r²SCAN single point, 26 runs (spin-polarised): from 9 s (8 atoms, 72 k-points) to 44 s (16 atoms, 192 k-points, light settings) on 4 vCPUs (AMD EPYC), summing to 11 min.", "r²SCAN single point, 16 runs (spin-polarised): from 7 s (8 atoms, 384 k-points, light settings) to 30 s (16 atoms, 256 k-points, light settings) on 16 vCPUs (AMD EPYC), summing to 4.6 min.", "r²SCAN relaxation, 10 runs (spin-polarised): from 9 s (8 atoms, 350 k-points, 2 steps) to 37 s (8 atoms, 350 k-points, 19 steps) on 16 vCPUs (AMD EPYC), summing to 3.2 min.", "r²SCAN single point (8 atoms, 432 k-points, spin-polarised, light settings): 44 s on 4 vCPUs (AMD EPYC).", "r²SCAN single point with band energies (8 atoms, 784 k-points, bands at 213 k-points, spin-polarised): 15 s on 16 vCPUs (AMD EPYC).", "Together these used 2.9 vCPU-hours."]}}